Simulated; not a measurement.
{"step": "cyclo[CH2CH2CH2CH2CH]* → cyclo[CH2CH2CH2CHCH]* + H*", "face": "RhAl(110)", "about": "Part of a network of reactions for the thermal atomic layer deposition of RhAl on itself. The slab was cut from the crystal at rev-vdW-DF2's lattice (a = 2.990 Å), and is 6.4 Å thick, with its lowest 50% of atoms held and Al and Rh outermost. In rev-vdW-DF2 it had the lowest surface energy of 8 endings of 5 low-index faces that aren't polar, each in its smallest cell, at chemical potentials midway between those of the film's equilibria with its two neighbouring solids. In rev-vdW-DF2's tests of this slab with Cl, CO and an adatom, a finer k-mesh than the energies' moved an energy of adsorption by up to 0.04 eV (2.3%), a wider cell (where the site was the same) by 0.009 eV (0.5%), and more held layers by 0.06 eV (3.7%), where the percentages are of those energies' mean size.", "method": "Plane-wave PAW DFT in our DFT code. rev-vdW-DF2 made the structures and vibrations, from starts that learned potentials proposed, and r²SCAN+rVV10, optB88-vdW and RPBE are single points on those structures. optB88-vdW is close kin to rev-vdW-DF2, so their agreement shows little, and RPBE has no dispersion, so it binds large fragments too weakly. A star marks what is adsorbed. Each fragment is alone in its cell on a clean face, where a film that grows is crowded and rough. Energies are electronic, with no zero-point energy unless they say so. The slab is Al32Rh32, with its lowest 32 atoms held, in a cell of 1.01 nm² by 25 Å, with a dipole correction. Its k-mesh is 2×2 shifted for structures and 3×3 for energies, which are extrapolated from a Gaussian smearing of 0.2 eV. Each energy had a search for lower electronic states. rev-vdW-DF2's also tested for a magnet, and the other methods have spin only where it found one. Wavenumbers are with the slab held still, so by the reduced mass the stretch of a bond to one of its atoms is too low, by up to about half where that atom is much the lighter. Reactants and products are each at their lowest found, and apart, from runs that aren't among those timed here. Atoms count as bonded within 1.22 times the sum of their covalent radii plus 0.1 Å, and hollows of different stacking aren't told apart.", "search": "The learned potential PET-MAD began 18 scans and 40 guesses with the bonds half made, and refined the lowest, which it also tried at 24 other places. Another learned potential climbed from 32 copies of the lowest tops. DFT tried 4 of the lowest paths, and a lower one may exist. Moves between sites and conformers are taken to be faster than the step. One calculator jumped between all these structures, which is the likely cause of any warning on its trajectory's energy.", "known_errors": ["Against 15 barriers of small molecules on Ru, Rh, Ir and NiAl, derived from measurements (three are those of functionals that match molecular beams, one of them RPBE), the mean absolute error was 0.41 eV (46% of the mean size) in rev-vdW-DF2, 0.50 (55%) in r²SCAN+rVV10, 0.35 (39%) in optB88-vdW and 0.16 (18%) in RPBE. On average rev-vdW-DF2 put the 7 from the gas 0.56 eV (77%) too low, the 5 splittings on the surface 0.29 eV (31%) too low and the 3 recombinations 0.28 eV (22%) too high. In rev-vdW-DF2, 29 differences between them of over 0.2 eV (0.87 on average) were 58% off, and 86% had the right sign. So rev-vdW-DF2 missed our pass mark (0.2 eV and 25%, with differences under 50% off and 85% right in sign). RPBE met it. Trends between faces are barely tested. No measured case had a halogen, a precursor or a large ligand, or was on Mo or a silicide.", "A random 162 steps were searched again on PET-MAD alone, about three times as hard and from another seed. In rev-vdW-DF2 its top was over 0.1 eV lower (about 14% of a typical barrier) in 24, and that much higher in 11. Only 10 of the lower ones were converged saddles that lead to the products, and those were at most 0.5 eV lower.", "As a test of the program alone, VASP made r²SCAN+rVV10 single points on the same structures for 1099 steps of smaller fragments without spin. Its barriers differed from our DFT code's by a mean 0.004 eV (0.6% of their mean size), and by at most 0.03."], "outcome": "The top is a saddle that was converged on DFT's forces, with a negative curvature along its mode. DFT relaxations from its two sides gave the structures before and after it. Those could stop at 0.05 eV/Å, so either may be a shelf and no true minimum.", "top_above_the_reactants_eV": {"rev-vdW-DF2": 0.37, "r²SCAN+rVV10": 0.32, "optB88-vdW": 0.46, "RPBE": 0.39, "range": "0.14 eV, 36% of their mean size (0.14 eV without RPBE)"}, "reaction_energy_eV": {"rev-vdW-DF2": -0.65, "r²SCAN+rVV10": -0.78, "optB88-vdW": -0.54, "RPBE": -0.5, "range": "0.28 eV, 45% of their mean size (0.24 eV without RPBE)", "signs": "agree"}, "rates": {"about": "By transition-state theory, at kT/h over the highest in free energy of the top and the two sides, with no tunnelling, diffusion or count of equivalent paths. Where two fragments meet, a constant is per site, and is to be multiplied by both coverages. The adsorbate's atoms vibrate harmonically on a rigid slab, with imaginary modes and those under 50 cm⁻¹ raised to that, which understates the entropy of what is loosely bound.", "°C": [200, 300, 400], "forward": {"rev-vdW-DF2_zero_point_change_to_the_top_eV": -0.11, "rev-vdW-DF2_prefactor_over_the_top_at_300_°C_per_s": "5.3e+12", "log10_rate_constant_per_s": {"rev-vdW-DF2": [9.9, 10.5, 10.8], "r²SCAN+rVV10": [10.4, 10.9, 11.2], "optB88-vdW": [9.0, 9.7, 10.2], "RPBE": [9.6, 10.2, 10.6], "range": [1.4, 1.2, 1.0], "range_without_RPBE": [1.4, 1.2, 1.0]}}, "backward": {"rev-vdW-DF2_zero_point_change_to_the_top_eV": 0.03, "rev-vdW-DF2_prefactor_over_the_top_at_300_°C_per_s": "9.5e+12", "log10_rate_constant_per_s": {"rev-vdW-DF2": [1.8, 3.8, 5.2], "r²SCAN+rVV10": [0.9, 3.0, 4.5], "optB88-vdW": [2.0, 4.0, 5.3], "RPBE": [3.1, 4.8, 6.1], "range": [2.2, 1.8, 1.6], "range_without_RPBE": [1.1, 1.0, 0.8]}}}, "in_rev-vdW-DF2": {"apart": {"cyclo[CH2CH2CH2CH2CH]*": "C to 1 Rh", "cyclo[CH2CH2CH2CHCH]*": "C to 1 Rh (×2)", "H*": "H to 1 Al and 2 Rh"}, "along_the_path": {"before": {"eV_against_the_top_on_the_structures_mesh": -0.01, "parting_C3–H4_Å": 1.22, "bonded": "C to 1 Rh (×2); H to 1 Rh"}, "top": {"eV_against_the_top_on_the_structures_mesh": 0.0, "parting_C3–H4_Å": 1.35, "bonded": "C to 1 Rh (×2); H to 1 Rh"}, "after": {"eV_against_the_top_on_the_structures_mesh": -0.51, "parting_C3–H4_Å": 2.38, "bonded": "C to 1 Rh (×2); H to 1 Al and 2 Rh"}}, "at_the_top": {"bonds_to_the_slab_Å": {"C1–Rh(s)": [2.23], "C3–Rh(s)": [2.32], "H4–Rh(s)": [1.77]}, "own_bonds_Å": {"C1–C3": 1.47, "C3–H4": 1.35, "C3–C6": 1.54, "C6–C9": 1.53, "C1–C12": 1.53, "C9–C12": 1.53}, "bader_charge_e": -0.1, "bader_charges_e": {"C1": -0.14, "C3": -0.08, "C6": 0.04, "C9": 0.04, "C12": 0.03}, "work_function_eV": {"clean": 5.05, "with_it": 4.05}, "d_band_centre_of_the_bonded_atoms_when_clean_eV": -1.61, "largest_move_of_a_slab_atom_Å": 0.35, "wavenumbers_cm-1": "267i 52 69 90 165 220 261 327 543 561 657 782 817 837 877 893 924 936 1001 1015 1087 1103 1149 1166 1205 1219 1259 1266 1297 1324 1416 1425 1436 1473 2877 2893 2919 2933 2992 3001 3002 3028", "structure_Å": "C1 0.00 0.00 2.19; H2 0.18 1.08 2.27; C3 -1.37 -0.48 2.40; H4 -1.92 -1.11 1.35; H5 -2.14 0.28 2.60; C6 -1.31 -1.67 3.38; H7 -1.51 -1.26 4.38; H8 -2.06 -2.44 3.17; C9 0.14 -2.16 3.28; H10 0.24 -2.89 2.45; H11 0.47 -2.69 4.18; C12 0.96 -0.90 2.97; H13 1.91 -1.13 2.47; H14 1.22 -0.37 3.91; Rh(s) -0.79 -0.46 0.16"}}, "run_times": ["a search for a fragment's poses with the learned potential PET-MAD (78 atoms): 401 s on 16 vCPUs (Intel Xeon).", "a search for a step's saddles with the learned potential PET-MAD (78 atoms): 1,228 s on 16 vCPUs (Intel Xeon).", "rev-vdW-DF2 search for a saddle and its ends in our DFT code, with the learned potential PET-MAD choosing the steps, 2 runs (78 atoms): 718 to 852 s each on 16 vCPUs (AMD EPYC, Intel Xeon).", "rev-vdW-DF2 relaxation of a slab in our DFT code (64 atoms): 21 s on 16 vCPUs (AMD EPYC).", "rev-vdW-DF2 single point on a slab in our DFT code, with a search for lower electronic states, 3 runs (64 to 78 atoms): 12 to 238 s each on 16 vCPUs (AMD EPYC).", "r²SCAN+rVV10 single point on a slab in our DFT code, with a search for lower electronic states, 2 runs (64 to 78 atoms): 72 to 153 s each on 16 vCPUs (AMD EPYC, Intel Xeon).", "optB88-vdW single point on a slab in our DFT code, with a search for lower electronic states, 2 runs (64 to 78 atoms): 21 to 65 s each on 16 vCPUs (AMD EPYC, Intel Xeon).", "RPBE single point on a slab in our DFT code, with a search for lower electronic states, 2 runs (64 to 78 atoms): 18 to 40 s each on 16 vCPUs (AMD EPYC, Intel Xeon).", "searches for saddles and their ends with a learned potential, and not DFT (78 atoms): 20 s on one shared H100.", "rev-vdW-DF2 force constants of an adsorbate by finite differences in our DFT code, 3 runs (78 atoms): 344 to 472 s each on 16 vCPUs (AMD EPYC, Intel Xeon)."]}